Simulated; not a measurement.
{"film": "amorphous In–Zn oxide (In:Zn = 2:1)", "defect": "a proton", "series": "Protons in whole cells of amorphous In–Ga–Zn oxides, from film to film", "method": "Plane-wave PAW DFT in our DFT code, at the one k-point (¼, ¼, ¼) and at the film's own fixed lattice. r²SCAN found the structures, with the middle of a smooth cutoff at 330 eV in the searches and then at 540 eV. HSE06, DD-PBE0 and HISS are single points at those structures, at 510 eV. DD-PBE0 has 1/ε∞ = 0.246 of exact exchange, by the film's calculated ε∞, and HISS is a double range-separated hybrid. An even number of electrons was relaxed without spin, and then tested for a lower magnetic state in r²SCAN, but not in the hybrids. \"HSE06, relaxed\" has each structure converged again in HSE06. The search alone was at the k-point (½, ½, ½). A site is named by the metals about its O in the perfect film. The proton was relaxed from three starts on every O, and from more on the lower ones, with no anneal of the film. The hydride was relaxed in holes throughout the cell, and again about the lowest. A minimum or a hop wasn't kept if its atoms that move over 0.5 Å are 20 or more, and form a chain across the cell, and so join their own images. A glass can relax for good when it's disturbed. So at low or limiting minima the defect was undone and the film relaxed, and any gain of over 0.05 eV was added back there, and at each minimum that is nearer to that film than to the first. That test can miss a gain, so a low site may still owe some of its depth to one. It can also find a gain that a form hadn't taken, which puts that form too high. H⁻ was also searched at a few single sites of the same cell, at (¼, ¼, ¼) and with its hops. The lowest of those forms count too where, after tests for a chain and for a gain, they lie clearly under the others in r²SCAN or in a hybrid's single point. At −1, H was also searched throughout the cell as a hydroxyl beside two electrons that metals trap, mostly by drawing two metals together as the O between them made way. That search was at (¼, ¼, ¼), and passed over any form whose undoing left the glass itself lower. Each such form has its own correction for images. It had no hops, so how fast it arises is unknown. The table's energies are r²SCAN single points at 540 eV on the search's structures. An O's lowest minimum may also be one that the search for hops came upon, and the low sites were searched hardest. The cell's lowest were relaxed again at 540 eV. A linear fit of ours, of the hybrids' energies to interatomic distances, then picked any further minima of charge +1 that a hybrid might put under the lowest, and up to three of those were converged too. One was passed over if it lay in another relaxed film, or if its own or a neighbour's undoing showed a gain in r²SCAN, or by that fit one of over half its depth in a hybrid. No value is the fit's. A formation energy has the Fermi level at the same method's conduction edge, with the atoms at rest, counts O from ½O₂ and H from ½H₂, and has Kumagai and Oba's correction for a charge's images, as the mean over the cell's converged structures at that charge. The level is the Fermi level at which the lowest forms that were found at the two charges tie, wherever they lie in the cell. It's counted from that edge, so one in the gap is negative. Lengths, charges and harmonic wavenumbers are r²SCAN's. In, Ga and Zn count as bonded to O within 2.65, 2.35 and 2.5 Å, and to H within 2.45, 2.2 and 2.25. A bond to O is broken or made if it passes that by 0.15 Å on both sides.", "film's_making": "The film is modelled by 8 cubic, periodic and stoichiometric cells of 168 atoms, with no surface and no hydrogen of their own. A learned potential cooled each from a melt, at 30 K/ps from 1,900 to 700 K, at no pressure. Most compositions were cooled more slowly, but those like this one then tend to crystallise. r²SCAN relaxed the cells to zero pressure, though a cube keeps a shear stress of about 1 GPa, and aged them: it put a vacancy (neutral, and +2) or a proton at each O, or a hydride beside each metal atom, relaxed, undid that and relaxed again, and kept any form that was over 0.04 eV lower with no O–O or metal–metal bond. A wider search can still find lower ones. A sputtered or ALD film isn't made so, and its structure may differ.", "known_errors": "In six cells of different compositions, r²SCAN's search for the proton went on with more starts at every O and about 70% more hops, which lowered the lowest site in one, by 0.06 eV. An anneal by a learned potential, of 32 ps at up to 900 K, then led to a deeper site in two, by 0.12 and 0.18 eV (9 and 15% of the long-range barrier), or in all six, by up to 0.5, if changes that span the cell count. None of those cells was of lowered density. Some of a site's depth in a hybrid may be a gain of the film's that r²SCAN lacks. The remaining tests were of defects at single sites in such films. Forms in five compositions were relaxed again in cells eight times as large, in r²SCAN at the lower cutoff and with no new search. Some bare vacancies then gave their electrons to the band, and fell by 0.4 to 1.5 eV (30% of r²SCAN's gap or more), so the small cell can hold forms that a film wouldn't. They were all three neutral ones whose filled level lay within 0.3 eV of the conduction edge, three of 13 from there to 0.7, and seven of nine at +1 within 0.6, but none of 13 deeper forms. With electrons kept at the defect, 39 levels moved by 0.05 eV (root mean square; 4% of that gap), and 81 formation energies by 0.06, but 20 others, in which more than five atoms move over 0.5 Å, by 0.18 (15%). At the same structures, 16 r²SCAN levels differed in VASP by 0.04 eV, and 40 formation energies by 0.07 (root mean squares; 3 and 5% of the gap). From each method's conduction edge, 29 levels lay on average 0.57 eV higher in r²SCAN than in the RPA with G₀W₀'s edge, and 0.40 higher in HSE06 (19 and 14% of G₀W₀'s gap). DD-PBE0's and HISS's differed from the RPA's by 2 and 5% of it (root mean squares), though their gaps are 17% wider. Those tests were made before the hydroxyl was searched at −1. With about twice the starts its energy stayed within 0.05 eV at 17 of 24 sites, fell at six, by up to 0.3 eV (about 25% of r²SCAN's gap), and rose at one, by 0.4. A site then also starts from the whole cell's other minima, which lowered about one in eight, by a median of 0.3 eV and up to 1.2. Others may be missed by as much. In cells eight times as large, 20 forms with two electrons trapped beside one H were relaxed again too. Five of the nine whose filled level lay over r²SCAN's conduction edge or within 0.3 eV of it gave them to the band, but none of 11 deeper ones. With their electrons kept, their levels moved by 0.05 eV (root mean square; 3% of r²SCAN's gap). With the hydroxyl, 13 r²SCAN levels differed in VASP by 0.02 eV (2% of the gap), and 11 lay on average 0.57 eV over the RPA's, HSE06's 0.36 over, DD-PBE0's 0.04 under and HISS's 0.06 over (19, 12, 1 and 2% of G₀W₀'s gap). The correction for images puts its whole charge at the H, which by a model of two point charges lowers its level by about 0.02 eV.", "lab_check": "We found no measured thermodynamic level or formation energy of this defect in an amorphous film, so those and their trends with composition are unchecked. r²SCAN and HSE06 make H a shallow donor in crystalline ZnO, In₂O₃ and β-Ga₂O₃, as H or muonium is observed to be, while DD-PBE0 and HISS put its (+1/−1) level 0.3 eV under β-Ga₂O₃'s conduction edge. In dense amorphous InGaZnO₄ each method makes the lowest H⁺ stabler than the lowest H⁻ up to the conduction edge, in all eight cells, and in HSE06 no neutral atom was stable at any of 58 sites, as measured carriers and muons imply. A hydroxyl beside two trapped electrons, which was searched after that check, is stabler than the cell's lowest H⁺ at the edge in one of them in DD-PBE0 and HISS, and in none in r²SCAN or HSE06. With no bar set, H⁻'s filled level there (at the 50 or so sites where it stood out from the valence band) was on average 27% shallower in HSE06 than a measured state that grows with H but may be OH's, and 3 to 6% deeper in HISS and DD-PBE0. Five of hydrogen's harmonic wavenumbers in crystalline ZnO and In₂O₃ were 5.3% from measured ones in r²SCAN (root mean square, with the stretches' anharmonicity taken out), which just misses our bar of 5%. HSE06's gap of amorphous InGaZnO₄ is 21% under measured ones, and DD-PBE0's and HISS's are 8 to 9% over.", "cell": {"name": "cell 1", "atoms": "In48 Zn24 O96", "side_Å": 13.05, "film's_density_g/cm³": 6.48, "defects_per_cm³": "4e+20"}, "table_in_r²SCAN": {"columns": "the O and its metals; and at its lowest minimum, H's distances to that O and to the next in Å, the furthest move of an atom of the film in Å, and the energy. Energies are in eV, over the table's lowest.", "rows": ["72 In3Zn 0.980 1.89 0.9 0.76", "73 In3 1.001 1.62 0.3 0.42", "74 In4 1.035 1.51 0.8 0.94", "75 In4 1.025 1.55 1.2 0.68", "76 In4 0.993 1.79 1.5 0.26", "78 In3Zn 0.990 1.79 0.3 1.01", "79 In3 0.987 1.74 0.3 0.90", "80 In3Zn 0.997 1.74 0.9 1.14", "81 In3Zn 1.016 1.56 0.7 1.12", "82 In3 1.036 1.46 0.9 0.02", "83 Zn4 0.980 1.93 0.7 0.79", "84 In3Zn 1.004 1.69 0.9 0.86", "85 In4 0.990 1.85 0.6 1.13", "86 In2Zn2 1.001 1.69 0.5 1.22", "87 In2Zn 0.970 2.04 0.9 0.34", "88 In2Zn2 1.016 1.63 0.8 0.78", "89 In3Zn 1.012 1.52 1.2 1.40", "90 InZn3 0.993 1.59 0.3 0.98", "91 In4 0.993 1.70 0.5 1.04", "92 In4 1.000 1.64 0.8 1.20", "94 In3Zn 0.992 1.85 0.9 0.51", "95 In3 1.002 1.71 0.8 0.66", "96 In2Zn2 0.984 1.86 0.5 1.33", "97 InZn3 0.978 1.86 0.7 0.87", "98 In4 0.999 1.69 1.1 0.57", "99 In3Zn 1.046 1.45 0.3 1.59", "100 In4 0.976 2.18 0.9 1.06", "101 In2Zn2 0.995 1.80 0.4 1.09", "102 In3 0.979 1.97 0.9 0.30", "103 In2Zn2 0.991 1.70 0.6 0.66", "104 In3Zn2 1.005 1.64 0.5 0.78", "105 In4 0.974 2.13 1.0 1.04", "106 In2Zn2 1.000 1.71 0.3 0.88", "107 In3 0.980 1.87 0.4 0.77", "108 In2Zn2 0.979 2.06 0.8 1.17", "109 In4 1.014 1.61 0.8 0.66", "110 In3 0.973 2.27 1.0 0.83", "111 In3Zn 0.991 1.74 0.6 0.75", "112 In3Zn 1.027 1.50 1.0 0.40", "113 In5 0.972 2.05 0.3 1.50", "114 In2Zn 0.992 1.64 1.3 0.43", "115 In3Zn 0.982 1.89 0.9 1.34", "116 In2Zn 0.981 2.05 0.2 0.43", "117 In2Zn2 0.983 1.86 0.8 1.09", "118 In2Zn 0.998 1.61 1.1 0.32", "119 In3Zn 0.967 2.10 1.1 0.67", "120 InZn3 0.975 1.93 1.1 0.32", "121 In2Zn2 0.976 2.11 0.4 0.55", "122 In2Zn 1.069 1.38 0.9 0.06", "123 In2Zn 0.971 2.01 0.6 0.51", "124 In3 0.974 2.33 0.4 0.75", "125 In4 0.971 2.20 0.4 1.00", "126 In2Zn3 0.976 2.20 0.8 0.97", "127 In3Zn 1.018 1.51 1.5 0.67", "128 In3Zn 1.011 1.74 1.5 0.93", "129 In2Zn2 1.033 1.55 1.0 0.45", "130 In3Zn 0.982 2.07 0.9 1.33", "131 In4 1.008 1.62 0.4 1.21", "132 In4 1.005 1.65 0.6 1.42", "133 InZn2 1.011 1.64 0.5 0.33", "134 In4Zn 0.992 1.66 0.4 1.34", "135 In3 0.970 2.41 0.9 0.54", "136 In2Zn2 1.005 1.61 0.4 0.09", "137 In3Zn 1.017 1.61 0.8 1.01", "138 In4 0.973 1.83 0.5 0.95", "139 In2Zn2 0.973 2.09 0.7 0.13", "140 In3Zn 0.970 2.73 1.3 0.67", "141 In3Zn 0.989 1.85 1.2 0.35", "142 In4 0.975 2.13 1.1 0.53", "143 In2Zn2 0.980 2.07 1.5 0.19", "144 In2Zn2 1.007 1.61 0.8 0.68", "145 In3Zn 0.983 1.80 0.9 0.73", "146 In4 0.985 1.90 0.6 1.63", "147 In2Zn 0.992 1.71 0.6 0.68", "148 In3Zn 0.977 2.16 0.7 1.01", "149 In3 1.014 1.65 0.5 0.42", "150 InZn2 0.969 2.74 0.9 0.42", "151 InZn3 1.017 1.55 0.6 0.72", "152 In2Zn 0.984 1.82 1.4 0.00", "153 In4Zn 0.985 1.85 0.7 1.36", "154 In2Zn2 1.021 1.61 0.6 0.98", "155 In3Zn 1.040 1.45 1.0 1.19", "156 In3Zn 1.011 1.53 0.7 0.24", "157 In2Zn2 1.010 1.65 0.5 0.34", "158 In2Zn2 0.976 2.05 0.7 0.77", "159 In2Zn 0.964 2.41 0.3 0.37", "160 In3 0.973 2.53 0.3 1.18", "161 In2Zn2 0.964 2.15 0.5 1.05", "162 In3Zn 0.986 1.76 0.3 0.83", "163 In3Zn 0.977 1.98 0.5 0.43", "164 In3Zn 0.980 1.85 1.1 0.46", "165 InZn3 1.004 1.72 0.5 0.57", "166 In2Zn2 0.997 1.90 1.5 0.54", "167 In3 0.966 2.56 0.9 0.24"], "mean_eV": 0.76, "standard_deviation_eV": 0.38, "mean_by_metals_eV": {"In2Zn": "0.35 at 9 sites", "In3": "0.59 at 12 sites", "InZn3": "0.69 at 5 sites", "In2Zn2": "0.74 at 19 sites", "In3Zn": "0.86 at 25 sites", "In4": "0.96 at 16 sites"}}, "O_on_which_no_minimum_was_kept": {"In4": 1, "In3": 1}, "cell's_gap_eV": {"r²SCAN": 0.94, "HSE06": 1.98, "DD-PBE0": 2.62, "HISS": 2.84, "HSE06, relaxed": 2.05}, "lowest_at_charge_+1": [{"site": "O 152 (In2Zn)", "its_metals_in_the_perfect_film_(and_how_many_O_each_has)": "Zn at 1.99 Å (4 O), In at 2.10 Å (5 O), In at 2.15 Å (5 O)", "hydrogen_is": "a hydroxyl", "hydrogen": [{"nearest_O_Å": 0.984, "next_O_Å": 1.82, "between_those_O_Å": 2.74, "nearest_O's_metals": "In at 2.10 Å (5 O), In at 2.16 Å (6 O)", "Bader_charge_e": 0.62}], "H's_wavenumbers_cm⁻¹": [3361, 1048, 701], "film's_change": {"furthest_move": "Zn by 1.42 Å", "move_over_0.5_Å": "1 Zn, 5 O and 3 In", "bonds_broken": "5 In–O and 2 Zn–O", "bonds_made": "4 In–O and 4 Zn–O"}, "atoms_within_3.5_Å_xyz": "H 0.00 0.00 0.00; O -0.88 0.32 0.30; O 1.70 0.23 -0.61; In -0.56 2.45 0.10; In -2.52 -0.98 0.44; In 2.01 -1.75 -1.10; O 1.57 2.38 1.12; O -0.06 2.37 -1.96; In 1.35 0.97 -2.61; O -1.80 -2.53 -1.02; O 1.15 -3.07 0.30; O 1.10 -1.13 -2.94", "formation_energy_eV": {"r²SCAN": -1.59, "HSE06": -1.46, "DD-PBE0": -1.18, "HISS": -1.16, "HSE06, relaxed": -1.4}}, {"site": "O 82 (In3)", "its_metals_in_the_perfect_film_(and_how_many_O_each_has)": "In at 2.01 Å (5 O), In at 2.14 Å (6 O), In at 2.37 Å (6 O)", "hydrogen_is": "a hydroxyl", "hydrogen": [{"nearest_O_Å": 1.035, "next_O_Å": 1.46, "between_those_O_Å": 2.48, "nearest_O's_metals": "In at 2.02 Å (5 O), In at 2.15 Å (6 O)", "Bader_charge_e": 0.64}], "H's_wavenumbers_cm⁻¹": [2396, 1235, 994], "film's_change": {"furthest_move": "O by 0.92 Å", "move_over_0.5_Å": "2 O and 1 Zn", "bonds_broken": "2 In–O and 1 Zn–O", "bonds_made": "1 In–O and 1 Zn–O"}, "atoms_within_3.5_Å_xyz": "H 0.00 0.00 0.00; O -0.94 0.11 0.42; O 1.42 -0.25 -0.23; In -1.01 -1.72 1.55; In -2.63 0.86 -0.40; In 2.14 1.40 -1.14; Zn 2.24 0.05 1.68; O 0.69 -0.65 2.66; O 0.25 -2.86 0.29; In 1.68 -2.10 -1.12; In 0.02 2.96 0.67; O 2.09 2.07 1.13; O -0.28 -0.18 -3.44; O 0.89 3.11 -1.24", "formation_energy_eV": {"r²SCAN": -1.57, "HSE06": -1.49, "DD-PBE0": -1.21, "HISS": -1.27, "HSE06, relaxed": -1.43}}], "lowest_H⁻_at_charge_−1,_from_163_starts": [{"hydrogen_is": "H on metal", "hydrogen": [{"nearest_O_Å": 2.424, "its_metals": "In at 1.82 Å (4 O), In at 2.10 Å (6 O)", "Bader_charge_e": -0.44}], "H's_wavenumbers_cm⁻¹": [1505, 826, 673], "film's_change": {"furthest_move": "Zn by 0.89 Å", "move_over_0.5_Å": "1 Zn and 1 O", "bonds_broken": "2 Zn–O", "bonds_made": "3 Zn–O"}, "atoms_within_3.5_Å_xyz": "H 0.00 0.00 0.00; In 1.33 1.15 -0.46; In 0.93 -1.74 0.72; O -1.18 -1.98 0.74; O 0.65 2.16 1.38; O 0.38 0.66 -2.56; O 2.67 -0.20 0.46; In -2.64 -0.59 0.44; O 1.60 -2.11 -1.33; O -2.58 1.49 0.43; Zn -1.01 2.80 0.73; O 0.75 -1.13 2.83; O -2.77 -0.64 -1.67; Zn -1.50 0.29 -3.03; In 0.48 0.96 3.27", "formation_energy_eV": {"r²SCAN": 1.07, "HSE06": 1.01, "DD-PBE0": 0.71, "HISS": 0.66, "HSE06, relaxed": 0.97}, "notes": ["It came from the search at a single site, whose runs are in that one's record."]}, {"hydrogen_is": "H on metal", "hydrogen": [{"nearest_O_Å": 2.553, "its_metals": "In at 1.91 Å (5 O), In at 2.09 Å (5 O)", "Bader_charge_e": -0.45}], "H's_wavenumbers_cm⁻¹": [1206, 878, 577], "film's_change": {"furthest_move": "O by 0.58 Å", "move_over_0.5_Å": "1 O", "bonds_broken": "1 In–O and 1 Zn–O", "bonds_made": "2 In–O"}, "atoms_within_3.5_Å_xyz": "H 0.00 0.00 0.00; In -0.43 -1.43 1.19; In 1.60 1.16 0.70; O 1.37 -0.50 2.10; O 0.02 -2.83 -0.61; O 1.75 2.01 -1.30; O 0.37 2.28 2.07; O -1.29 2.81 -0.36; O -2.26 -0.86 -2.05; O -1.37 -0.48 2.88; O -3.22 0.22 0.59; O 3.41 0.05 -0.14", "formation_energy_eV": {"r²SCAN": 1.15, "HSE06": 1.1, "DD-PBE0": 0.8, "HISS": 0.75, "HSE06, relaxed": 1.03}}, {"hydrogen_is": "H on metal", "hydrogen": [{"nearest_O_Å": 2.453, "its_metals": "In at 1.83 Å (4 O), In at 2.11 Å (6 O)", "Bader_charge_e": -0.44}], "H's_wavenumbers_cm⁻¹": [1476, 810, 683], "film's_change": {"furthest_move": "O by 0.68 Å", "move_over_0.5_Å": "1 O and 1 Zn", "bonds_broken": "1 In–O and 2 Zn–O", "bonds_made": "1 In–O and 2 Zn–O"}, "atoms_within_3.5_Å_xyz": "H 0.00 0.00 0.00; In 1.33 1.16 -0.46; In 0.96 -1.71 0.79; O -1.17 -1.86 1.09; O 0.63 2.19 1.36; O 0.43 0.70 -2.55; In -2.61 -0.53 0.49; O 2.67 -0.18 0.47; O 1.56 -2.08 -1.28; O -2.57 1.56 0.43; Zn -1.01 2.89 0.72; O -2.67 -0.67 -1.60; O 0.82 -1.08 2.90; Zn -1.45 0.30 -2.98; In 0.48 1.00 3.27", "formation_energy_eV": {"r²SCAN": 1.16, "HSE06": 1.13, "DD-PBE0": 0.83, "HISS": 0.83, "HSE06, relaxed": 1.08}}], "level_(+1/−1)_with_H⁻_alone_at_−1,_from_the_conduction_edge_eV": {"r²SCAN": 1.33, "HSE06": 1.25, "DD-PBE0": 0.96, "HISS": 0.96, "HSE06, relaxed": 1.2}, "methods_agree_on_its_sign": true, "lowest_hydroxyls_beside_two_trapped_electrons_at_charge_−1,_from_382_starts": [{"hydrogen_is": "a hydroxyl", "hydrogen": [{"nearest_O_Å": 0.976, "next_O_Å": 1.9, "between_those_O_Å": 2.83, "nearest_O's_metals": "In at 2.14 Å (6 O), In at 2.17 Å (6 O)", "Bader_charge_e": 0.6}], "trapped_electrons": {"of_the_highest_filled_level": "In with 4 O has 19% (and gains 0.62 e), In with 4 O has 14% (and gains 0.46 e)", "closest_of_those_metals": "In–In at 2.80 Å, against 3.45 in the perfect film"}, "H's_wavenumbers_cm⁻¹": [3509, 943, 703], "film's_change": {"furthest_move": "O by 3.08 Å", "move_over_0.5_Å": "2 O", "bonds_broken": "3 In–O and 2 Zn–O", "bonds_made": "4 In–O"}, "atoms_within_3.5_Å_xyz": "H 0.00 0.00 0.00; O 0.63 -0.72 0.18; O -0.75 1.75 0.03; In 2.29 0.36 1.06; In 0.22 -2.29 1.57; In -2.70 0.87 -0.02; O -1.59 -1.66 -1.74; O 2.47 1.25 -0.93; O 1.05 1.51 2.45; In -0.47 2.35 -1.96; In -0.72 2.60 1.99; O 1.99 -1.32 2.45; In -2.92 -1.92 -0.06", "formation_energy_eV": {"r²SCAN": -0.13, "HSE06": -0.27, "DD-PBE0": -0.56, "HISS": -0.55, "HSE06, relaxed": -0.3}, "notes": ["It came from the search at a single site, whose runs are in that one's record.", "The film doesn't go back once this form is undone, but in r²SCAN stays 0.43 eV over where it began, which could hide a gain of its own."]}, {"hydrogen_is": "a hydroxyl", "hydrogen": [{"nearest_O_Å": 0.977, "next_O_Å": 1.82, "between_those_O_Å": 2.78, "nearest_O's_metals": "In at 2.11 Å (6 O), In at 2.17 Å (6 O)", "Bader_charge_e": 0.61}], "trapped_electrons": {"of_the_highest_filled_level": "In with 4 O has 18% (and gains 0.60 e), In with 4 O has 15% (and gains 0.48 e)", "closest_of_those_metals": "In–In at 2.79 Å, against 3.45 in the perfect film"}, "H's_wavenumbers_cm⁻¹": [3459, 948, 739], "film's_change": {"furthest_move": "O by 3.03 Å", "move_over_0.5_Å": "1 O and 1 Zn", "bonds_broken": "2 In–O and 2 Zn–O", "bonds_made": "2 In–O and 1 Zn–O"}, "atoms_within_3.5_Å_xyz": "H 0.00 0.00 0.00; O 0.57 -0.76 0.22; O -0.73 1.67 -0.13; In 2.33 0.14 1.12; O 2.37 1.11 -0.83; In -2.69 0.83 -0.11; In 0.22 -2.38 1.53; O -1.62 -1.69 -1.83; O 1.09 1.36 2.52; In -0.54 2.27 -2.14; In -0.61 2.57 1.79", "formation_energy_eV": {"r²SCAN": -0.03, "HSE06": -0.19, "DD-PBE0": -0.49, "HISS": -0.52, "HSE06, relaxed": -0.22}, "notes": ["Here, in r²SCAN, the highest filled level lies over the conduction edge or within 0.3 eV of it, so in a larger cell the band may take its electrons.", "The film doesn't go back once this form is undone, but in r²SCAN stays 0.93 eV over where it began, which could hide a gain of its own."]}, {"hydrogen_is": "a hydroxyl", "hydrogen": [{"nearest_O_Å": 0.991, "next_O_Å": 1.71, "between_those_O_Å": 2.67, "nearest_O's_metals": "In at 2.13 Å (6 O), In at 2.22 Å (6 O)", "Bader_charge_e": 0.61}], "trapped_electrons": {"of_the_highest_filled_level": "In with 4 O has 26% (and gains 0.71 e), In with 5 O has 11% (and gains 0.29 e)", "closest_of_those_metals": "In–In at 2.94 Å, against 3.38 in the perfect film"}, "H's_wavenumbers_cm⁻¹": [3183, 1029, 978], "film's_change": {"furthest_move": "O by 2.06 Å", "move_over_0.5_Å": "2 O", "bonds_broken": "3 In–O", "bonds_made": "3 In–O"}, "atoms_within_3.5_Å_xyz": "H 0.00 0.00 0.00; O 0.42 -0.06 0.90; O -0.36 -0.30 -1.64; In 2.14 1.19 0.98; Zn -1.21 -1.96 -1.33; In 1.60 -1.94 0.94; In 1.70 -0.48 -2.08; Zn -1.75 1.00 -1.92; O 2.14 1.47 -1.19; O 0.22 -2.96 -0.35; O -2.88 1.23 -0.16; In -2.55 0.51 1.82; O 0.89 3.03 0.75; O 2.87 -1.54 -0.73", "formation_energy_eV": {"r²SCAN": 0.22, "HSE06": 0.05, "DD-PBE0": -0.24, "HISS": -0.21, "HSE06, relaxed": 0.02}, "notes": ["Here, in r²SCAN, the highest filled level lies over the conduction edge or within 0.3 eV of it, so in a larger cell the band may take its electrons."]}], "that_level_with_the_lower_of_H⁻_and_a_hydroxyl_beside_two_trapped_electrons_eV": {"r²SCAN": 0.73, "HSE06": 0.61, "DD-PBE0": 0.32, "HISS": 0.36, "HSE06, relaxed": 0.56}, "methods_agree_on_that_one's_sign": true, "notes": ["The defect was undone at 87 minima of charge +1, and the film gained under 0.05 eV at each."], "run_times": ["rough r²SCAN relaxations of a search, in our DFT code, 54 runs (169 atoms): 344 to 669 s each on 8 vCPUs (AMD EPYC, Intel Xeon).", "r²SCAN single points at the search's sites, with the search for lower states, in our DFT code, 4 runs (169 atoms): 96 to 123 s each on one H200.", "r²SCAN single points at the search's sites, with the search for lower states, in our DFT code (169 atoms): 15 s on one H100.", "rough r²SCAN relaxations of a search, in our DFT code, 21 runs (169 atoms): 16 to 67 s each on one H200.", "r²SCAN relaxation and single point, in our DFT code, 10 runs (169 atoms): 12 to 22 s each on one H200.", "single points in HSE06, DD-PBE0, HISS, with the search for lower states, in our DFT code, 23 runs (168 to 169 atoms): 36 to 64 s each on one H200.", "HSE06 relaxation and single point, in our DFT code, 11 runs (168 to 169 atoms): 22 to 30 s each on one H200.", "r²SCAN relaxation and single point, in our DFT code, 5 runs (168 to 169 atoms): 180 to 437 s each on 8 vCPUs (AMD EPYC, Intel Xeon).", "rough r²SCAN relaxations of a search, in our DFT code, 102 runs (168 to 169 atoms): 58 to 2,541 s each on 4 vCPUs (AMD EPYC, Intel Xeon).", "single points in r²SCAN, HSE06, DD-PBE0, HISS, with the search for lower states, in our DFT code (168 atoms): 126 s on one H200.", "single points in HSE06, with the search for lower states, in our DFT code (168 atoms): 40 s on one H200.", "the whole cell's rough r²SCAN force constants, by finite differences, in our DFT code, 20 runs (169 atoms): 114 to 167 s each on one H200.", "r²SCAN saddle search and single point, in our DFT code, 12 runs (169 atoms): 13 to 22 s each on one H200.", "HSE06 saddle search and single point, in our DFT code, 12 runs (169 atoms): 29 to 76 s each on one H200.", "the molecule H₂ in each method, in our DFT code (2 atoms): 141 s on 8 vCPUs (AMD EPYC).", "r²SCAN saddle search and single point, in our DFT code, 4 runs (169 atoms): 209 to 253 s each on 8 vCPUs (AMD EPYC).", "single points in HSE06, DD-PBE0, HISS, with the search for lower states, in our DFT code, 4 runs (169 atoms): 41 to 62 s each on one H100.", "HSE06 saddle search and single point, in our DFT code, 4 runs (169 atoms): 32 to 39 s each on one H100.", "the whole cell's rough r²SCAN force constants, by finite differences, in our DFT code, 4 runs (169 atoms): 140 to 173 s each on one H100.", "r²SCAN force constants by finite differences, in our DFT code, 10 runs (169 atoms): 13 to 20 s each on one H200.", "single points in HSE06, DD-PBE0, HISS, with the search for lower states, in our DFT code, 2 runs (169 atoms): 895 to 1,101 s each on 16 vCPUs (AMD EPYC, Intel Xeon).", "HSE06 relaxation and single point, in our DFT code, 2 runs (169 atoms): 946 to 1,275 s each on 16 vCPUs (Intel Xeon).", "r²SCAN force constants by finite differences, in our DFT code, 2 runs (169 atoms): 581 to 612 s each on 8 vCPUs (AMD EPYC)."]}